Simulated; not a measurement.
{"formula": "Sn2SiSe4", "space_group": "P2_1/m", "property": "effective masses", "method": {"name": "r²SCAN+rVV10 without spin–orbit coupling or phonons, as the bare bands' conductivity masses, averaged over each edge's carriers at 300 K", "program": "The DFT code and BoltzTraP2 26.3.1", "known_error": "In our tests against HSE06 with spin–orbit coupling, r²SCAN's mean masses were 8% off for the electrons of 12 semiconductors and 13% off for the holes of nine, which were mostly too light."}, "notes": ["A carrier's mass is the harmonic mean over directions.", "The distance to the next band is the least at one k-point, among the states within 0.1 eV of the edge.", "Spin–orbit coupling on its heavy atoms can change the masses markedly.", "Coordinates of k are in the reciprocal axes of the conventional cell."], "caution": "The crystal's structure or ground state is in some doubt; see the notes after the results.", "structure": {"cell": {"a": 6.848, "b": 6.784, "c": 8.562, "beta": 107.53}, "sites": [["Sn", "2e", 0.2137, 0.25, 0.4345], ["Sn", "2e", 0.2822, 0.25, 0.9388], ["Si", "2e", 0.6984, 0.25, 0.2866], ["Se", "2e", 0.8733, 0.25, 0.5577], ["Se", "2e", 0.9237, 0.25, 0.139], ["Se", "4f", 0.4752, 0.5049, 0.2152]], "relaxed_in": "r²SCAN+rVV10", "starting_structure": "a calculated one from the Alexandria database"}, "values": {"electron_mass_mₑ": 0.32, "electron_masses_by_direction_mₑ": {"at 4° from [101]": 0.19, "along b": 0.29, "at 17° from [10−1]": 1.6}, "electron_density_of_states_mass_mₑ": 0.66, "effective_density_of_conduction_states_at_300_K_per_cm3": 1.4e+19, "conduction_bottom_at": "near k = (0.24, 0, −0.27)", "distance_to_the_next_conduction_band_eV": 0.55, "hole_mass_mₑ": 0.46, "hole_masses_by_direction_mₑ": {"at 18° from the normal to the ab plane": 0.3, "at 18° from a": 0.39, "along b": 1.4}, "hole_density_of_states_mass_mₑ": 0.74, "effective_density_of_valence_states_at_300_K_per_cm3": 1.6e+19, "valence_top_at": "near k = (0.5, 0.1, 0)", "distance_to_the_next_valence_band_eV": 0.17}, "ground_state": {"method": "r²SCAN+rVV10", "program": "dft", "energy_above_hull_meV_per_atom": 43, "magnetic_order": "none"}, "notes_on_the_results": {"notes": ["The remaining notes are on the crystal's structure and ground state.", "Another structure of this formula, one built by analogy with a form of Pb₂SiSe₄, in space group P2_1/c, lies 39 meV per atom below the crystal.", "At its size, the gap in r²SCAN+rVV10 is typically 20 to 40% too narrow, by our tests, and can be under half the real one."]}, "run_times": {"this_property": ["r²SCAN+rVV10 single point with band energies, 6 runs (14 atoms, 24 k-points): from 11 s (bands at 48 k-points) to 28 s (bands at 320 k-points) on 16 vCPUs (AMD EPYC), summing to 2.1 min.", "r²SCAN+rVV10 single point with band energies (14 atoms, 24 k-points, bands at 1 k-point): 11 s on 4 vCPUs (AMD EPYC).", "BoltzTraP2, band interpolation and Boltzmann transport (14 atoms, 5 bands, 797 irreducible k-points): 22 s on 4 vCPUs (Intel Xeon).", "Together these used 36 vCPU-minutes."]}}